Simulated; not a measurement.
{"formula": "Mg3WN4", "space_group": "Pmn2_1", "property": "electronic permittivity and Born charges", "method": {"name": "HSE06 perturbation theory, with the ions held, on the structure from r²SCAN", "program": "dft", "known_error": "In our tests of HSE06 on 19 crystals without moments, the electronic permittivity was typically 2% from the measured one, and at worst 35% too low."}, "notes": ["The indices and the reflectance, at normal incidence, hold well below the gap and above the vibrations, and the polarisability is by Clausius and Mossotti's relation. A single permittivity is a mean over directions, and the single index and the reflectance follow from the mean electronic permittivity. The principal indices are listed lowest first, and the birefringence is their spread.", "Tensors have x along a and y in the plane of a and b, and a Born tensor is that of the atom at its site's listed position, with a row for each direction of the field. An element's sites are numbered in the structure's order.", "The structure's stability wasn't tested in HSE06.", "The values leave out spin–orbit coupling.", "The remaining notes are on the crystal's structure and ground state.", "The gap in r²SCAN is typically 20 to 30% too narrow, by our tests."], "structure": {"cell": {"a": 6.734, "b": 5.821, "c": 5.244}, "sites": [["Mg", "2a", 0, 0.1622, 0], ["Mg", "4b", 0.2477, 0.3312, 0.4994], ["W", "2a", 0, 0.8295, 0.4911], ["N", "2a", 0, 0.1361, 0.5978], ["N", "2a", 0, 0.8271, 0.1378], ["N", "4b", 0.2308, 0.6772, 0.5986]], "relaxed_in": "r²SCAN", "starting_structure": "a calculated one from the Open Quantum Materials Database"}, "values": {"electronic_permittivity": 4.45, "refractive_index": 2.11, "principal_refractive_indices": [2.073, 2.111, 2.146], "birefringence": 0.073, "reflectance_below_the_gap": 0.127, "electronic_polarisability_Å3_per_formula_unit": 13.1, "electronic_permittivity_tensor": [[4.46, 0, 0], [0, 4.3, 0], [0, 0, 4.61]], "born_charges_e": [{"site": "Mg1", "mean": 2.08, "tensor": [[2.5, 0, 0], [0, 1.55, 0.09], [0, -0.49, 2.18]]}, {"site": "Mg2", "mean": 2.09, "tensor": [[1.8, -0.26, -0.25], [0.3, 2.34, 0.04], [0.38, -0.25, 2.14]]}, {"site": "W", "mean": 3.33, "tensor": [[3.49, 0, 0], [0, 2.93, 0], [0, 0.08, 3.58]]}, {"site": "N1", "mean": -2.33, "tensor": [[-1.57, 0, 0], [0, -3.51, -0.65], [0, -0.64, -1.91]]}, {"site": "N2", "mean": -2.34, "tensor": [[-1.47, 0, 0], [0, -1.27, 0], [0, -0.04, -4.28]]}, {"site": "N3", "mean": -2.46, "tensor": [[-3.28, 1.14, -0.69], [0.72, -2.19, 0.34], [-0.65, 0.29, -1.92]]}]}, "ground_state": {"method": "r²SCAN", "program": "dft", "energy_above_hull_meV_per_atom": 0, "magnetic_order": "none"}, "notes_on_the_results": {"notes": ["The field's k-mesh was a little too coarse. So the response is corrected by two thirds of the change that r²SCAN shows from that mesh to a converged one, since HSE06's electronic permittivity changed by about that share in our tests. Uncorrected, its mean is 4.44."]}, "run_times": {"this_property": ["HSE06 single point (16 atoms, 3×3×3 k-mesh): 19 s on 16 vCPUs (AMD EPYC).", "HSE06 DFPT permittivity and Born charges with their ground state (16 atoms, 3×3×3 k-mesh): 7.2 min on 16 vCPUs (Intel Xeon).", "r²SCAN DFPT permittivity and Born charges with their ground state, 2 runs (16 atoms): 18 s (3×3×3 k-mesh) and 2.1 min (48 k-points, 192-point k-mesh for the field's response in a reduced basis) on 16 vCPUs (AMD EPYC).", "Together these used 2.6 vCPU-hours."]}}